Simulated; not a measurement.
{"formula": "Ba4P2Se", "space_group": "I4_1/amd", "property": "refractive index and optical absorption", "method": {"name": "r²SCAN+rVV10 by independent particles, moved to HSE06's gap, without excitons, local fields, phonons or spin–orbit coupling", "program": "dft", "known_error": "In our tests on 54 crystals with direct gaps over 1.2 eV, it missed the refractive index measured below the gap by 3% on average, while Abbe numbers were about a quarter too high, and absorption near the edge was often only half the measured."}, "notes": ["The onsets share the error of HSE06's gap. In our tests on 150 semiconductors to which it gave 1 to 4 eV, HSE06 missed the measured gap by 0.3 eV on average, and was up to about 1 eV too narrow in ionic ones."], "caution": "Some of these results are doubtful; see the notes after them.", "structure": {"origin_choice": 2, "cell": {"a": 10.159, "c": 10.471}, "sites": [["Ba", "16h", 0, 0.0616, 0.7106], ["P", "8c", 0, 0, 0], ["Se", "4b", 0, 0.25, 0.375]], "relaxed_in": "r²SCAN+rVV10", "starting_structure": "a calculated one from the Alexandria database"}, "values": {"refractive_index_at_long_wavelengths": 2.56, "electronic_permittivity": 6.57, "refractive_index_at_589_nm": 3.27, "refractive_index_at_589_nm_by_polarisation": {"across c": 3.11, "along c": 3.56}, "birefringence_at_long_wavelengths": 0.112, "birefringence_at_589_nm": 0.454, "abbe_number": null, "onset_of_direct_absorption_at_1_per_μm_eV": 1.82, "onset_above_band_gap_eV": 0.44, "onset_of_direct_absorption_at_10_per_μm_eV": 2.23, "direct_absorption_at_589_nm_per_μm": 8.1, "efficiency_of_an_ideal_solar_cell_0.5_μm_thick_by_direct_absorption_percent": 19.0}, "ground_state": {"method": "r²SCAN+rVV10", "program": "dft", "energy_above_hull_meV_per_atom": 86, "magnetic_order": "none"}, "notes_on_the_results": {"notes": ["Every transition is moved up by 0.36 eV, which makes the least direct gap 1.39 eV, as in HSE06. That is also its band gap.", "The transition across r²SCAN+rVV10's least direct gap, at Γ, is forbidden or nearly so: its Kane energy 2|p|²/m is under 0.01 eV. The first transition at that point whose mean Kane energy is 1 eV or more lies 0.39 eV higher.", "Direct absorption that is under 1 per μm, but can still matter in a thick piece, begins at the least direct gap of 1.39 eV.", "The polarisations' onsets lie close together: their spread, from where one reaches 1 per μm to where all do, is 0.06 eV.", "Up to 8 eV, the mean ε₂, smoothed, has peaks of 8.3 at 3.1 eV and 6.9 at 4.7 eV.", "Light of 589 nm lies above the direct gap, so the index there is the real part of a complex one, which we haven't tested and which can change fast with the wavelength. The mean index rises by 0.0066 from 656 to 486 nm, for an Abbe number of 343.6, which doesn't count, since the crystal absorbs at or near those wavelengths.", "Sunlight (AM1.5G) offers 33.4 mA/cm² above the band gap of 1.39 eV, of which a film 500 nm thick on a mirror, with no reflection at its front, absorbs 19.2. With only the radiative loss of a perfect absorber with that gap, a film's efficiency would be 19.0%.", "The remaining notes are on the crystal's structure and ground state.", "At its size, the gap in r²SCAN+rVV10 is typically 20 to 40% too narrow, by our tests, and can be under half the real one."]}, "run_times": {"this_property": ["HSE06 single point with band energies (14 atoms, 3×3×3 k-mesh, bands at 4 k-points): 43 s on 16 vCPUs (AMD EPYC).", "r²SCAN+rVV10 single point with independent-particle optics, 2 runs (14 atoms, 32 k-points): 53 s (1 k-point for the optics, 65 empty bands) and 19 min (131 empty bands) on 4 vCPUs (AMD EPYC).", "Together these used 90 vCPU-minutes."]}}